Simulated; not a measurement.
{"formula": "Mg2SnGeN4", "space_group": "Pmn2_1", "property": "surface energy and band edges", "of": {"face": "(0 1 0)", "termination": "Mg2N2, with SnGeN at 0.97 Å beneath it as cut"}, "method": {"name": "r²SCAN on a slab, with HSE06 for the band edges that are marked so", "program": "dft", "known_error": "In our tests on ten faces, ionisation energies were on average 0.4 eV off in HSE06 and 0.8 in r²SCAN, and up to 1.1 and 1.7 too low (MgO), and seven faces' affinities 0.3 and 0.4 eV off on average, and up to 0.9 and 1.2; the surface energy is untested."}, "notes": ["The band edges are the crystal's own, and leave out the face's states in the gap.", "The cut breaks 11.5 Mg–N (2.08 Å) bonds per nm², for the two new faces together.", "The slab is bare and stoichiometric. A learned potential (PET-OMat) chose its cut and starting positions, from which r²SCAN relaxed it, with its middle held. A reconstruction may have been missed.", "The values leave out spin–orbit coupling.", "The remaining notes are on the crystal's structure and ground state.", "The gap in r²SCAN is typically 20 to 30% too narrow, by our tests."], "values": {"surface_energy_J_per_m2": 1.36, "ionisation_energy_eV": 5.03, "electron_affinity_eV": 3.08, "ionisation_energy_hse06_eV": 5.52, "electron_affinity_hse06_eV": 2.79, "gap_at_face_eV": 1.78, "filled_surface_states_above_valence_top_eV": 0.16, "tensile_surface_stress_averaged_over_directions_N_per_m": -0.3, "outer_atoms_move_out_from_slab_middle_A": {"N": -0.02, "Mg": -0.2}}, "structure": {"cell": {"a": 6.532, "b": 5.856, "c": 5.329}, "sites": [["Mg", "4b", 0.249, 0.1658, 0], ["Sn", "2a", 0, 0.3462, 0.4962], ["Ge", "2a", 0, 0.6665, 0.9935], ["N", "2a", 0, 0.364, 0.1066], ["N", "2a", 0, 0.6693, 0.6445], ["N", "4b", 0.2337, 0.824, 0.1063]], "relaxed_in": "r²SCAN", "starting_structure": "a calculated one from the Alexandria database", "slab": {"atoms": 48, "thickness_A": 17.6, "surface_cell": {"a": 5.33, "b": 6.53, "gamma": 90.0}}}, "ground_state": {"method": "r²SCAN", "program": "dft", "energy_above_hull_meV_per_atom": 19, "magnetic_order": "none"}, "run_times": {"this_property": ["The learned potential PET-OMat, first guess at the structure, which DFT may not use (16 atoms): 11 s on 4 vCPUs (AMD EPYC).", "The learned potential PET-OMat, screening and relaxations of candidate slabs, 4 runs (at most 128 atoms): from 88 s (1 face) to 5.1 min (13 faces) on 16 vCPUs, summing to 11 min.", "r²SCAN relaxation in a fixed cell, 2 runs (cell with vacuum): 66 s (32 atoms, 12 k-points, 4 steps) and 90 s (48 atoms, 8 k-points, 5 steps) on 4 vCPUs (Intel Xeon).", "r²SCAN single point, 4 runs: from 12 s (16 atoms, 80 k-points) to 43 s (48 atoms, 12 k-points, cell with vacuum) on 4 vCPUs, summing to 1.7 min.", "r²SCAN relaxation in a fixed cell, 4 runs (cell with vacuum): from 22 s (48 atoms, 12 k-points, 4 steps) to 2.2 min (80 atoms, 8 k-points, 4 steps) on 16 vCPUs (Intel Xeon), summing to 4.3 min.", "r²SCAN single point, 11 runs: from 20 s (48 atoms, 16 k-points, cell with vacuum) to 3.0 min (48 atoms, 110 k-points, cell with vacuum) on 16 vCPUs (Intel Xeon), summing to 13 min.", "r²SCAN single point, 5 runs: from 17 s (16 atoms, 4×4×4 k-mesh) to 41 s (48 atoms, 6 k-points, cell with vacuum) on 4 vCPUs (Intel Xeon), summing to 2.2 min.", "r²SCAN single point with band energies, 3 runs (bands at 22 k-points, cell with vacuum): from 79 s (48 atoms, 16 k-points) to 4.3 min (80 atoms, 24 k-points) on 16 vCPUs (Intel Xeon), summing to 7.9 min.", "r²SCAN single point with band energies, 2 runs (16 atoms, bands at 1 k-point): 11 s (36 k-points) and 13 s (54 k-points) on 4 vCPUs (Intel Xeon).", "HSE06 single point with band energies (16 atoms, 54 k-points, bands at 2 k-points): 23 s on 16 vCPUs (Intel Xeon).", "HSE06 single point, 3 runs (cell with vacuum): from 63 s (32 atoms, 6 k-points) to 3.3 min (48 atoms, 8 k-points) on 16 vCPUs (Intel Xeon), summing to 6.1 min.", "Together these used 12 vCPU-hours.", "These runs were for 5 cuts of its faces together."]}}